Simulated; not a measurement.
{"formula": "La2CuAu3Si4", "space_group": "P-4m2", "property": "Mössbauer parameters", "of": {"nucleus": "197Au"}, "method": {"name": "r²SCAN", "program": "dft", "known_error": "Those of linear gold(I) were 11 to 38% too small, and those of square-planar gold(III) up to 1.9 mm/s off, most of all where the measured one is near zero."}, "notes": ["Spin–orbit coupling is left out, which can move the gradients at and beside Au. In our tests it moved some heavy elements' by next to nothing, and Bi's in Bi₂Se₃ by over half.", "The line was fitted to shifts from −1.47 to +2.45 mm/s, so one outside that range may be further off."], "values": {"sites": {"Au1": {"isomer_shift_mm_per_s": null, "quadrupole_splitting_mm_per_s": -1.48, "Vzz_1e21_V_per_m2": -13.9, "asymmetry": 0, "Vzz_axis": "along c"}, "Au2": {"isomer_shift_mm_per_s": null, "quadrupole_splitting_mm_per_s": -0.43, "Vzz_1e21_V_per_m2": -4.04, "asymmetry": 0.11, "Vzz_axis": "along c (towards a neighbouring Si)"}}}, "structure": {"cell": {"a": 4.339, "c": 10.174}, "sites": [["La", "2g", 0, 0.5, 0.246], ["Cu", "1a", 0, 0, 0], ["Au", "1b", 0.5, 0.5, 0], ["Au", "2g", 0, 0.5, 0.6266], ["Si", "1c", 0.5, 0.5, 0.5], ["Si", "1d", 0, 0, 0.5], ["Si", "2g", 0, 0.5, 0.8733]], "relaxed_in": "r²SCAN", "starting_structure": "a calculated one from the Alexandria database"}, "ground_state": {"method": "r²SCAN", "program": "dft", "energy_above_hull_meV_per_atom": 43, "magnetic_order": "none"}, "notes_on_the_results": {"notes": ["The parameters are for atoms at rest. Velocities are for the γ ray of 77.3 keV. The splitting has the sign of eQVzz, for the ground level's tabulated quadrupole moment Q of +547 mb (Stone, IAEA, INDC(NDS)-0833, 2021). A site's number counts its element's sites in the structure's order.", "At Au1 the isomer shift comes out as +3.28 mm/s.", "At Au2 the isomer shift comes out as +4.33 mm/s.", "By Löwdin's projections in the DFT code, Au1's d orbitals hold 9.52 electrons, and dxy + dx²−y² − (dxz + dyz)/2 − dz² is +0.02, with z along the axis of Vzz; Au2's d orbitals hold 9.46 electrons, and dxy + dx²−y² − (dxz + dyz)/2 − dz² is −0.01, with z along the axis of Vzz. These counts move charge from anions to cations, so they compare only between sites with like neighbours, and to about 0.03 electron. A positive imbalance makes Vzz more positive, but uneven p orbitals, which aren't counted, often outweigh it.", "The isomer shift is against a source in Pt, from the density at the nucleus by a straight line that is fitted to the measured shifts of 12 sites. It misses those by nearly a fifth of their range, so the shift isn't given as a value."]}, "run_times": {"this_property": ["r²SCAN single point with electric field gradients (10 atoms, 2,048 k-points): 4.4 min on 4 vCPUs (Intel Xeon).", "r²SCAN single point with electric field gradients on a coarser k-mesh as a check (10 atoms, 968 k-points): 77 s on 4 vCPUs (Intel Xeon).", "r²SCAN single point (10 atoms, 486 k-points): 29 s on 4 vCPUs (AMD EPYC).", "Together these used 25 vCPU-minutes."]}}